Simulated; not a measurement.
{"formula": "Mn2Fe5", "space_group": "P-1", "property": "orbital make-up of the electronic states", "method": {"name": "r²SCAN, with Löwdin's projections of the states", "program": "our DFT code", "known_error": "In our tests on 61 crystals, our DFT code and VASP agreed within 0.05 eV on a centre and 1 point on a share nine times in ten, but another choice of orbitals often changes a share by 10 to 60% of itself, and typically moves a centre by 0.1 eV, or by 0.3 for an early metal's d and 0.7 for a metal's p."}, "notes": ["Our DFT code projects the states on free atoms' orbitals, made orthogonal by Löwdin's method, and our own script averages over energy, so counts and shares are approximate.", "A shell's centre is the mean energy of the middle 80% of its filled states, over all its element's atoms, and its marks are the means around their 10% and 90% points. Its count includes its share of the bonds, so a formally empty shell has one too.", "Energies are from the Fermi level, and states are counted down to −12 eV. A shell may have gaps between its marks, so its centre is a mean and needn't be a level. Weight in a distant band can pull a mark far out, and the centre too.", "Densities of states are of both spins, and are converged to about 5%, except beside narrow peaks and in dips. Those at the Fermi level are averaged over about 0.1 eV, so beside a steep edge they take in its tail.", "The rest of the states lies in shells that aren't named, such as most elements' outer s, or in no orbital, as between the atoms. Most metals' empty p shells aren't projected on, so their neighbours' counts and shares take in part of that weight.", "The remaining notes are on the crystal's structure and ground state.", "r²SCAN puts the magnetic metals Cr, Fe and Co too low in energy beside many of their compounds, so one that has been made can seem unstable, most of all where that element is among its competing phases.", "r²SCAN can give a metal moments that are too large, or that the real one lacks, and can choose the wrong order."], "values": {"filled_shells": {"Mn 3d": {"electrons_per_atom": 5.7, "centre_eV": -2.87, "lower_mark_eV": -4.6, "upper_mark_eV": -0.9}, "Fe 3d": {"electrons_per_atom": 6.8, "centre_eV": -2.56, "lower_mark_eV": -4.5, "upper_mark_eV": -0.8}}, "states_at_the_fermi_level_per_eV_per_atom": 0.72, "mean_states_per_eV_per_atom_in_ranges_from_the_fermi_level": {"−1.5 to 0 eV": 1.26, "−0.3 to 0 eV": 0.75, "0 to 0.3 eV": 0.79, "0 to 1.5 eV": 0.81}, "shares_at_the_fermi_level_percent": {"Fe 3d": 57, "Mn 3d": 25, "the rest": 19}, "states_at_the_fermi_level_per_eV_per_atom_of_its_element": {"Mn 3d": 0.62, "Fe 3d": 0.57}}, "structure": {"cell": {"a": 4.758, "b": 6.108, "c": 6.366, "alpha": 89.97, "beta": 97.79, "gamma": 108.83}, "sites": [["Mn", "2i", 0.0047, 0.2529, 0.0025], ["Mn", "2i", 0.2876, 0.3182, 0.418], ["Fe", "2i", 0.1563, 0.5385, 0.7091], ["Fe", "2i", 0.1512, 0.0394, 0.7113], ["Fe", "2i", 0.2734, 0.8226, 0.425], ["Fe", "2i", 0.4427, 0.1034, 0.1412], ["Fe", "2i", 0.4465, 0.6202, 0.1423]], "relaxed_in": "r²SCAN", "starting_structure": "a calculated one from the Alexandria database"}, "ground_state": {"method": "r²SCAN", "program": "our DFT code", "energy_above_hull_meV_per_atom": 112, "magnetic_order": "ferrimagnetic"}, "notes_on_the_results": {"notes": ["Within 1.5 eV of the Fermi level the density of states, per eV and atom and averaged over about 0.1 eV, is highest (2.00) at −1.40 eV. It stays above half of that from −2.63 to −0.63 eV, which reaches beyond those 1.5 eV. Within 1.5 eV of the Fermi level it is lowest (0.68) at +0.95 eV."]}, "run_times": {"this_property": ["Our DFT code, r²SCAN single point with density of states (14 atoms, 288 k-points, 1,980-point k-mesh for the density of states, spin-polarised): 4.5 min on 16 vCPUs (AMD EPYC)."]}}